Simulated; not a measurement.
{"formula": "CaTiO3", "space_group": "Pnma", "property": "point defect", "of": {"defect": "interstitial Ca"}, "method": {"name": "HSE06 supercell at one k-point, with the atoms held where r²SCAN left them after a search in PBEsol, and corrected for its size", "program": "VASP 6.6.1, with our DFT code for the band gap and the permittivities, and pydefect 0.10.1 for the correction", "known_error": "This sort of defect wasn't checked systematically, but donors' levels deeper than 0.1 eV were 0.3 eV from measured ones on average, and anion vacancies' 0.5 eV."}, "notes": ["Only its likeliest places were calculated, so a lower one may have been missed. Only the nearest neighbours are listed, so longer bonds may be left out.", "A shallow level's depth isn't the hybrid's own, since the model takes its mass and permittivity from the study in r²SCAN. In such a compound of Ti, HSE06's gap may be too wide as well as too narrow, and the levels' depths err with it.", "The remaining notes are on the crystal's structure and ground state.", "The gap in r²SCAN is typically 20 to 30% too narrow, by our tests."], "caution": "Some of these results are doubtful; see the notes after them.", "values": {"host_band_gap_eV": 3.92, "stable_charges": null, "transition_levels": [{"charges": "+2/+1", "above_valence_band_eV": 3.92, "below_conduction_band_eV": 0.0, "kind": "shallow donor"}, {"charges": "+1/0", "above_valence_band_eV": 3.92, "below_conduction_band_eV": 0.0, "kind": "shallow donor"}]}, "structure": {"cell": {"a": 5.451, "b": 7.624, "c": 5.362}, "sites": [["Ca", "4c", 0.042, 0.25, 0.4913], ["Ti", "4a", 0, 0, 0], ["O", "4c", 0.481, 0.25, 0.5768], ["O", "8d", 0.21, 0.5403, 0.7094]], "relaxed_in": "r²SCAN", "starting_structure": "a measured one from the Crystallography Open Database"}, "ground_state": {"method": "r²SCAN", "program": "our DFT code", "energy_above_hull_meV_per_atom": 0, "magnetic_order": "none"}, "notes_on_the_results": {"notes": ["By its imaginary polar vibration the perfect crystal would distort at 0 K, and these numbers are for the undistorted form.", "Charges from +2 to 0 were calculated, in a supercell of 80 atoms whose images lie 10.7 Å apart. There, at one mean-value k-point, away from Γ, VASP relaxed six defect structures with PBEsol, and then, with r²SCAN, the best at each charge that the defect held. A relaxation stops, often at its first step in the second functional, once it is predicted to gain under 4 meV more in the first or 8 meV in the second, and that gain is counted. One that runs out of steps may have up to 50 meV left. The size correction (after Kumagai and Oba) uses a static permittivity taken as over 200. In our DFT code's perturbation theory with r²SCAN a polar vibration is imaginary, at 34i cm⁻¹, so the crystal has no static permittivity of its own, and that vibration is taken as real and very soft.", "VASP then ran HSE06 on two of the defect's structures and on the perfect cell, with the atoms held. Those are the states that were stable in r²SCAN or might become so, and the hybrid hasn't tested any other charge. The valence-band top is the perfect cell's highest level, moved by r²SCAN's step from its k-point to the true top, and the gap of 3.9 eV is HSE06's by our DFT code.", "The study in r²SCAN has these doubts. A separate search, for the crystal's doping limits, found this defect lower, with a formation energy at the valence-band top of −3.32 eV at a charge of +3. So which charges are stable isn't settled, nor is any level or energy that this undercuts. The hybrid ran only on its structures, so a level beside a charge of +3 isn't settled here either.", "As the Fermi level rises through the gap, the defect's charge seems to go from +2 to +1, then 0. (+2/+1) is shallow: no deeper state of its electron was found, and a hydrogen-like model with a calculated band mass of 0.87 free-electron masses binds it by under 0.01 eV. (+1/0) is shallow: no deeper state of its electron was found, and a hydrogen-like model with a calculated band mass of 0.87 free-electron masses binds it by under 0.01 eV. No negative state was found to be stable in the gap.", "Counting from the valence-band top, the study from r²SCAN's energies, in the same gap, has (+2/+1) shallow, under 0.01 eV from the conduction-band bottom by a hydrogen-like model; (+1/0) shallow, under 0.01 eV from the conduction-band bottom by a hydrogen-like model.", "At a charge of +2, it has 6 O at 2.14 to 2.35 Å and 1 Ca at 2.36 Å, and one Ca atom has moved 1.0 Å away from it.", "In HSE06 some of the charge is in a band at a charge of +1, so that state is left out.", "No run was made at a negative charge, since the search stops where PBEsol shows no level of the defect's own for more electrons, so such a state isn't ruled out.", "These further numbers aren't settled. A state at a charge of +1 isn't counted, since some of the charge is in a band. If it is counted, then by HSE06's own states, at +2 and +1, (+2/+1) lies 0.04 eV inside the conduction band. The energy of so spread an electron depends on the cell. At its one k-point, the perfect crystal's lowest empty level lies 0.22 eV above the conduction-band bottom, and the electron gains up to 0.15 eV by exchange with itself."]}, "run_times": {"this_property": ["Our DFT code, r²SCAN single point (20 atoms, 36 k-points): 8 s on 4 vCPUs (AMD EPYC).", "Our DFT code, HSE06 single point with band energies (20 atoms, 54 k-points, bands at 3 k-points): 67 s on 16 vCPUs (AMD EPYC).", "Our DFT code, r²SCAN single point with band energies (20 atoms, 96 k-points, bands at 4 k-points): 17 s on 4 vCPUs (AMD EPYC).", "Our DFT code, r²SCAN DFPT Γ-point phonons, permittivity and Born charges with their ground state (20 atoms, 72 k-points, further k-points of its own for the field's response): 75 s on 16 vCPUs (AMD EPYC).", "Our DFT code, r²SCAN DFPT Γ-point phonons with their ground state (20 atoms, 280 k-points): 2.1 min on 16 vCPUs (AMD EPYC).", "pydefect, finite-size charge corrections, 9 runs: 2 to 3 s each on 4 vCPUs, summing to 20 s.", "Its runs, timed or not, include those on the perfect crystal, and the semilocal search for the defect's structures."]}}